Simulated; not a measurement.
{"formula": "CsNaSnI6", "space_group": "P312", "property": "relaxed structure and formation energy", "method": {"name": "r²SCAN+rVV10", "program": "dft"}, "notes": ["A learned potential took the relaxation's first steps, and DFT finished it. No distortion of lower symmetry was looked for, except any that an order of spins or orbitals brings, so the crystal may be unstable against one.", "The values with spin–orbit coupling rest on a further run, with no atom moved. All the others leave it out.", "The hull is built from a list of measured and predicted phases of these elements, in the same method. Most of those were relaxed by a learned potential and then loosely by DFT, which in a few left the potential's cell as it was.", "The formation energy is relative to bcc Cs, bcc Na, grey Sn and solid I₂.", "Our list of phases has no other structure of this formula, so none was compared.", "The gap of a halide in r²SCAN+rVV10 is typically 25 to 35% too narrow, by our tests.", "With spin–orbit coupling a gap in r²SCAN+rVV10 is usually too narrow, so it needn't be nearer the real one than the gap without."], "structure": {"cell": {"a": 7.783, "c": 8.365}, "sites": [["Cs", "1a", 0, 0, 0], ["Na", "1d", "1/3", "2/3", 0.5], ["Sn", "1f", "2/3", "1/3", 0.5], ["I", "6l", 0.3744, 0.025, 0.7011]], "relaxed_in": "r²SCAN+rVV10", "before_relaxation": {"source": "a calculated one from the Alexandria database", "space_group": "P312", "cell": {"a": 8.055, "c": 8.472}, "sites": [["Cs", "1a", 0, 0, 0], ["Na", "1d", "1/3", "2/3", 0.5], ["Sn", "1f", "2/3", "1/3", 0.5], ["I", "6l", 0.383, 0.0293, 0.7003]]}}, "values": {"formation_energy_eV_per_atom": -0.878, "energy_above_hull_meV_per_atom": 101, "cohesive_energy_eV_per_atom": 2.44, "band_gap_eV": 1.33, "gap_is_direct": false, "least_direct_gap_eV": 1.38, "density_g_per_cm3": 3.92, "volume_Å3_per_atom": 48.76, "magnetic_order": "none", "formation_energy_with_spin_orbit_eV_per_atom": -0.874, "band_gap_with_spin_orbit_eV": 1.17, "least_direct_gap_with_spin_orbit_eV": 1.17, "dimensions_of_bonding": 3, "is_polar": false, "nearest_neighbours_Å": {"Sn–I": 2.88, "Na–I": 3.13, "Cs–I": 3.77}, "neighbours": {"Cs": "6 I at 3.77 Å [CsI₆ octahedron, angles 81 to 103°]", "Na": "6 I at 3.13 Å [NaI₆ octahedron, angles 79 to 94°]", "Sn": "6 I at 2.88 Å [SnI₆ octahedron, angles 88 to 94°]", "I": "1 Sn at 2.88 Å, 1 Na at 3.13 Å and 1 Cs at 3.77 Å"}, "lowest_mixture_of_other_formulas": [{"formula": "Cs2SnI6", "space_group": "Fm-3m", "share_of_atoms": 0.5, "formation_energy_eV_per_atom": -1.08, "structure_is_from": "the Materials Project"}, {"formula": "SnI4", "space_group": "Pa-3", "share_of_atoms": 0.278, "formation_energy_eV_per_atom": -0.404, "structure_is_from": "the Materials Project"}, {"formula": "NaI", "space_group": "Fm-3m", "share_of_atoms": 0.222, "formation_energy_eV_per_atom": -1.472, "structure_is_from": "the Materials Project"}], "energy_above_that_mixture_meV_per_atom": 101}, "notes_on_the_results": {"notes": ["Through its 6 I, Na shares edges with 3 Sn. Through its 6 I, Sn shares edges with 3 Na. That count leaves out Cs.", "No moments survive from a start with parallel spins.", "The band gap is indirect, from M to Γ. The least direct gap lies at Γ."], "on_the_method": {"known_error": "On compounds with a large volume per atom in our tests, it missed measured formation enthalpies by 0.06 eV per atom and volumes by 1.7% on average. Its competing phases and elements may have used any of our builds. Put on one zero, their energies agreed within 0.13 meV per atom in nine of ten, but about one magnetic run in fifty ended in another state."}}, "run_times": {"relaxation_and_ground_state": ["The learned potential PET-MAD, first guess at the structure, which DFT may not use (9 atoms): 15 s on 4 vCPUs (AMD EPYC).", "r²SCAN+rVV10 single point, 2 runs (9 atoms, 3×3×3 k-mesh): 15 s and 32 s (spin-polarised) on 4 vCPUs (Intel Xeon).", "r²SCAN+rVV10 relaxation (9 atoms, 3×3×3 k-mesh, 7 steps): 44 s on 4 vCPUs (Intel Xeon).", "r²SCAN+rVV10 relaxation (9 atoms, 5×5×5 k-mesh, 2 steps): 11 s on 16 vCPUs (Intel Xeon).", "r²SCAN+rVV10 single point with band energies (9 atoms, 3×3×3 k-mesh, bands at 39 k-points): 12 s on 16 vCPUs (Intel Xeon).", "r²SCAN+rVV10 single point with band energies (9 atoms, 3×3×3 k-mesh, bands at 27 k-points): 38 s on 4 vCPUs (Intel Xeon).", "r²SCAN+rVV10+SOC single point with band energies, 2 runs (9 atoms, 3×3×3 k-mesh): 25 s (bands at 9 k-points) and 28 s (with a search for the band edges over many further k-points) on 16 vCPUs (Intel Xeon).", "Together these used 30 vCPU-minutes."]}}